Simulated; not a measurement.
{"series": "Atoms on a site of In, beside O on a site of Se, in monolayer InSe", "what_changes": "what is put in", "about": "These values are gathered from the members' own records, and the series may have further members that aren't given here. A pair of members is compared in the methods that have both. The methods disagree on it if two put it in opposite orders, each by more than any stated margin, and it's otherwise too close to tell if one is within that margin. Signs are counted likewise. A percentage is null where the mean size is within the margin. Agreement between methods doesn't show that they're right.", "quantities": [{"quantity": "the neutral defect's formation energy, with every element from its own phase, in eV", "methods_and_checks": ["Plane-wave DFT, of single defects or pairs in free-standing monolayers, in cells of 72 to 252 sites at Γ, with no spin–orbit coupling. Each charge's lowest shape and spin was searched for, and charged cells are corrected to a lone defect. HSE06, r²SCAN+rVV10 and rev-vdW-DF2 are relaxed on their own lattices. The screened hybrid, whose exact exchange follows the sheet's screening, is a single point on HSE06's structure. X_Y is X on a site of Y, v a vacancy, ad an adatom and i an interstitial. The levels missed their lab check, by about 15% of the gap against 12 that were measured on substrates, and ordered those no better than chance. HSE06's type of doping was right in 24 of 26 cases. No formation energy was checked against a measurement."], "members": [{"member": "v_In–O_Se", "HSE06": 2.41, "r²SCAN+rVV10": 1.97, "rev-vdW-DF2": 1.5}, {"member": "Al_In–O_Se", "HSE06": -1.66, "r²SCAN+rVV10": -2.02, "rev-vdW-DF2": -2.26}, {"member": "Si_In–O_Se", "note": "In rev-vdW-DF2 a carrier spreads over the cell, unlike in HSE06. At the charge 0, r²SCAN+rVV10 has another shape or spin than HSE06, and rev-vdW-DF2 starts from that.", "HSE06": 0.17, "r²SCAN+rVV10": -0.18, "rev-vdW-DF2": -0.69}, {"member": "P_In–O_Se", "note": "At the charge 0 the same atoms were 0.3 eV lower as another defect, in HSE06, which isn't counted.", "HSE06": 1.16, "r²SCAN+rVV10": 0.93, "rev-vdW-DF2": 0.5}, {"member": "Zn_In–O_Se", "HSE06": 0.14, "r²SCAN+rVV10": -0.13, "rev-vdW-DF2": -0.41}, {"member": "Ga_In–O_Se", "HSE06": -0.74, "r²SCAN+rVV10": -1.06, "rev-vdW-DF2": -1.27}, {"member": "Ge_In–O_Se", "HSE06": 0.96, "r²SCAN+rVV10": 0.62, "rev-vdW-DF2": -0.04}, {"member": "As_In–O_Se", "HSE06": 1.36, "r²SCAN+rVV10": 1.05, "rev-vdW-DF2": 0.47}, {"member": "Cd_In–O_Se", "HSE06": 0.34, "r²SCAN+rVV10": 0.03, "rev-vdW-DF2": -0.23}, {"member": "Sn_In–O_Se", "HSE06": 0.6, "r²SCAN+rVV10": 0.21, "rev-vdW-DF2": -0.32}, {"member": "Sb_In–O_Se", "HSE06": 0.93, "r²SCAN+rVV10": 0.6, "rev-vdW-DF2": 0.1}, {"member": "Pb_In–O_Se", "HSE06": 0.66, "r²SCAN+rVV10": 0.28, "rev-vdW-DF2": -0.05}, {"member": "Bi_In–O_Se", "HSE06": 0.59, "r²SCAN+rVV10": 0.25, "rev-vdW-DF2": -0.19}], "agreement": {"margin": 0.1, "all methods": {"on_each_member's_sign": {"agree": 5, "disagree": 5, "too_close_to_tell": 3}, "on_each_pair's_order": {"agree": 68, "disagree": 0, "too_close_to_tell": 10}}, "r²SCAN+rVV10 against HSE06": {"on_each_member's_sign": {"agree": 10, "disagree": 2, "too_close_to_tell": 1}, "on_each_pair's_order": {"agree": 73, "disagree": 0, "too_close_to_tell": 5}, "mean_difference": -0.336, "mean_absolute_difference_as_percent_of_the_mean_size": 37.3, "mean_absolute_difference_in_changes_between_members_as_percent_of_their_mean_size": 5.5}, "rev-vdW-DF2 against HSE06": {"on_each_member's_sign": {"agree": 5, "disagree": 5, "too_close_to_tell": 3}, "on_each_pair's_order": {"agree": 68, "disagree": 0, "too_close_to_tell": 10}, "mean_difference": -0.755, "mean_absolute_difference_as_percent_of_the_mean_size": 83.7, "mean_absolute_difference_in_changes_between_members_as_percent_of_their_mean_size": 17.4}}}, {"quantity": "the (+1/0) level, in eV above the middle of each method's own gap", "methods_and_checks": ["Plane-wave DFT, of single defects or pairs in free-standing monolayers, in cells of 72 to 252 sites at Γ, with no spin–orbit coupling. Each charge's lowest shape and spin was searched for, and charged cells are corrected to a lone defect. HSE06, r²SCAN+rVV10 and rev-vdW-DF2 are relaxed on their own lattices. The screened hybrid, whose exact exchange follows the sheet's screening, is a single point on HSE06's structure. X_Y is X on a site of Y, v a vacancy, ad an adatom and i an interstitial. The levels missed their lab check, by about 15% of the gap against 12 that were measured on substrates, and ordered those no better than chance. HSE06's type of doping was right in 24 of 26 cases. No formation energy was checked against a measurement."], "members": [{"member": "v_In–O_Se", "note": "HSE06's gap is 2.27 eV. In HSE06 the charge 0 is never the lowest (negative U).", "HSE06": -0.14, "screened hybrid": -0.27, "r²SCAN+rVV10": -0.46, "rev-vdW-DF2": -0.28}, {"member": "Al_In–O_Se", "note": "HSE06's gap is 2.27 eV.", "HSE06": -1.18, "screened hybrid": -1.17, "r²SCAN+rVV10": -1.23, "rev-vdW-DF2": -0.97}, {"member": "Si_In–O_Se", "note": "HSE06's gap is 2.27 eV. In rev-vdW-DF2 a carrier spreads over the cell, unlike in HSE06. At the charge 0, r²SCAN+rVV10 has another shape or spin than HSE06, and rev-vdW-DF2 starts from that.", "HSE06": 0.43, "screened hybrid": 0.39, "r²SCAN+rVV10": 0.31, "rev-vdW-DF2": 0.25}, {"member": "P_In–O_Se", "note": "HSE06's gap is 2.27 eV. At the charge 0 the same atoms were 0.3 eV lower as another defect, in HSE06, which isn't counted."}, {"member": "Zn_In–O_Se", "note": "HSE06's gap is 2.27 eV.", "HSE06": -0.3, "screened hybrid": -0.45, "r²SCAN+rVV10": -0.65, "rev-vdW-DF2": -0.43}, {"member": "Ga_In–O_Se", "note": "HSE06's gap is 2.27 eV. In HSE06 and the screened hybrid the perfect sheet's own level for trapped holes is deeper than this one or within 0.2 eV of it, so in this step the defect holds them little better, if at all.", "HSE06": -1.3, "screened hybrid": -1.31, "r²SCAN+rVV10": -1.28, "rev-vdW-DF2": -0.98}, {"member": "Ge_In–O_Se", "note": "HSE06's gap is 2.27 eV.", "HSE06": 0.46, "screened hybrid": 0.46, "r²SCAN+rVV10": 0.33, "rev-vdW-DF2": 0.19}, {"member": "As_In–O_Se", "note": "HSE06's gap is 2.27 eV.", "HSE06": -0.63, "screened hybrid": -0.66, "r²SCAN+rVV10": -0.73, "rev-vdW-DF2": -0.63}, {"member": "Cd_In–O_Se", "note": "HSE06's gap is 2.27 eV.", "HSE06": -0.4, "screened hybrid": -0.56, "r²SCAN+rVV10": -0.77}, {"member": "Sn_In–O_Se", "note": "HSE06's gap is 2.27 eV.", "HSE06": 0.39, "screened hybrid": 0.38, "r²SCAN+rVV10": 0.28, "rev-vdW-DF2": 0.19}, {"member": "Sb_In–O_Se", "note": "HSE06's gap is 2.27 eV.", "HSE06": -0.71, "screened hybrid": -0.73, "r²SCAN+rVV10": -0.78, "rev-vdW-DF2": -0.66}, {"member": "Pb_In–O_Se", "note": "HSE06's gap is 2.27 eV.", "HSE06": 0.02, "screened hybrid": -0.07, "r²SCAN+rVV10": -0.12, "rev-vdW-DF2": 0.0}, {"member": "Bi_In–O_Se", "note": "HSE06's gap is 2.27 eV.", "HSE06": -1.01, "screened hybrid": -1.05, "r²SCAN+rVV10": -1.06, "rev-vdW-DF2": -0.88}]}, {"quantity": "the (0/-1) level, in eV above the middle of each method's own gap", "methods_and_checks": ["Plane-wave DFT, of single defects or pairs in free-standing monolayers, in cells of 72 to 252 sites at Γ, with no spin–orbit coupling. Each charge's lowest shape and spin was searched for, and charged cells are corrected to a lone defect. HSE06, r²SCAN+rVV10 and rev-vdW-DF2 are relaxed on their own lattices. The screened hybrid, whose exact exchange follows the sheet's screening, is a single point on HSE06's structure. X_Y is X on a site of Y, v a vacancy, ad an adatom and i an interstitial. The levels missed their lab check, by about 15% of the gap against 12 that were measured on substrates, and ordered those no better than chance. HSE06's type of doping was right in 24 of 26 cases. No formation energy was checked against a measurement."], "members": [{"member": "v_In–O_Se", "note": "HSE06's gap is 2.27 eV. At the charge -1, r²SCAN+rVV10 has another shape or spin than HSE06, and rev-vdW-DF2 starts from that. In HSE06 the charge 0 is never the lowest (negative U).", "HSE06": -0.34, "screened hybrid": -0.31, "rev-vdW-DF2": -0.07}, {"member": "Al_In–O_Se", "note": "No such level was found in or near the gap."}, {"member": "Si_In–O_Se", "note": "HSE06's gap is 2.27 eV. In rev-vdW-DF2 a carrier spreads over the cell, unlike in HSE06. At the charge 0, r²SCAN+rVV10 has another shape or spin than HSE06, and rev-vdW-DF2 starts from that.", "HSE06": 0.74, "screened hybrid": 0.74, "r²SCAN+rVV10": 0.7, "rev-vdW-DF2": 0.79}, {"member": "P_In–O_Se", "note": "HSE06's gap is 2.27 eV. At the charge 0 the same atoms were 0.3 eV lower as another defect, in HSE06, which isn't counted.", "HSE06": 1.03, "screened hybrid": 0.93, "r²SCAN+rVV10": 0.91, "rev-vdW-DF2": 1.0}, {"member": "Zn_In–O_Se", "note": "HSE06's gap is 2.27 eV.", "HSE06": 0.02, "screened hybrid": 0.02, "r²SCAN+rVV10": -0.07, "rev-vdW-DF2": 0.08}, {"member": "Ga_In–O_Se", "note": "No such level was found in or near the gap."}, {"member": "Ge_In–O_Se", "note": "HSE06's gap is 2.27 eV.", "HSE06": 0.75, "screened hybrid": 0.73, "r²SCAN+rVV10": 0.73, "rev-vdW-DF2": 0.77}, {"member": "As_In–O_Se", "note": "HSE06's gap is 2.27 eV.", "HSE06": 0.88, "screened hybrid": 0.79, "r²SCAN+rVV10": 0.82, "rev-vdW-DF2": 1.07}, {"member": "Cd_In–O_Se", "note": "HSE06's gap is 2.27 eV.", "HSE06": -0.08, "screened hybrid": -0.09, "r²SCAN+rVV10": -0.17, "rev-vdW-DF2": 0.0}, {"member": "Sn_In–O_Se", "note": "HSE06's gap is 2.27 eV.", "HSE06": 0.7, "screened hybrid": 0.69, "r²SCAN+rVV10": 0.67, "rev-vdW-DF2": 0.71}, {"member": "Sb_In–O_Se", "note": "HSE06's gap is 2.27 eV.", "HSE06": 1.1, "screened hybrid": 1.03, "r²SCAN+rVV10": 1.01, "rev-vdW-DF2": 1.21}, {"member": "Pb_In–O_Se", "note": "HSE06's gap is 2.27 eV.", "screened hybrid": 0.27, "r²SCAN+rVV10": 0.26, "rev-vdW-DF2": 0.33}, {"member": "Bi_In–O_Se", "note": "HSE06's gap is 2.27 eV.", "HSE06": 1.25, "screened hybrid": 1.19, "r²SCAN+rVV10": 1.15}]}]}